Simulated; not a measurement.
{"formula": "K2NiO2", "space_group": "I4/mmm", "property": "magnetic ground state among collinear orders", "method": {"name": "r²SCAN+U (U = 2.4 eV on Ni)", "program": "dft", "known_error": "On oxides and halides with a U in our tests, it told rightly whether a magnet has a net moment or is an antiferromagnet in 158 of 184, missed measured ordered moments by 0.3 μB on average, and gave an order to 10 of 11 that really have none. Its competing phases and elements may have used one too. Put on one zero, their energies agreed within 0.13 meV per atom in nine of ten, but about one magnetic run in fifty ended in another state."}, "notes": ["The moments are spins alone, and a site's is that within a sphere whose radius is about 0.4 of its atom's shortest bond.", "In our tests on oxides, the gap in r²SCAN with a U missed measured ones by 0.5 eV on average, and was about as often too wide as too narrow."], "caution": "Some of these results are doubtful; see the notes after them.", "values": {"magnetic_order": "antiferromagnetic", "kind_of_order_is_decided_in_this_method": true, "net_moment_μB_per_formula_unit": 0.0, "site_moments_μB": {"Ni": [1.36, -1.36], "O": [0.26, -0.26]}, "list_of_orders": [{"order": "the ground state's order (spins opposed in all of the Ni–Ni pairs at 3.91 Å and half at 6.99 Å)", "energy_meV_per_magnetic_atom": -6.2}, {"order": "spins opposed in half of the Ni–Ni pairs at 3.91 Å and half at 6.99 Å", "energy_meV_per_magnetic_atom": -4.4}, {"order": "spins opposed in none of the Ni–Ni pairs at 3.91 Å and all at 6.99 Å", "energy_meV_per_magnetic_atom": -0.1}, {"order": "parallel spins", "energy_meV_per_magnetic_atom": 0}]}, "structure": {"cell": {"a": 3.913, "c": 12.846}, "sites": [["K", "4e", 0, 0, 0.3431], ["Ni", "2a", 0, 0, 0], ["O", "4e", 0, 0, 0.1321]], "relaxed_in": "r²SCAN+U (U = 2.4 eV on Ni)", "starting_structure": "a measured one from the Crystallography Open Database"}, "ground_state": {"method": "r²SCAN+U", "program": "dft", "energy_above_hull_meV_per_atom": 0}, "notes_on_the_results": {"notes": ["By their coarse meshes of k-points, the list's energies can be several meV off.", "The lowest calculated mixture of competing phases rests on the fitted energy of Ni, with which that metal's compounds are usually off by 0.1 eV for each of its atoms, and seldom by over 0.3. Alloys and other metal-rich compounds of Ni are left out in r²SCAN+U, and one of them might lower the mixture.", "Spins are opposed in all of the Ni–Ni pairs at 3.91 Å and in none at 5.53 Å. The spins form alternating (110) layers, 2.8 Å apart.", "This is the lowest state found from five collinear starts. The list's distances and energies, per Ni, are from rougher runs with fewer k-points, on the structure relaxed from parallel spins. With the full k-points, and relaxed only where that promised a gain, this state lies 6.2 meV per Ni below parallel spins. Relaxing this order promised next to no gain, so its structure is the one to which the parallel start relaxed. The list leaves out the state without moments, which lies at +1633."]}}